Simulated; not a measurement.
{"formula": "CrTe3", "space_group": "P2_1/c", "property": "band gap", "method": {"name": "HSE06, without phonons or spin–orbit coupling, but for the values that name the coupling", "program": "dft", "known_error": "In our tests on 44 magnetic insulators of 3d metals, HSE06 missed the measured gap, mostly an edge of absorption, by 0.7 eV on average, and was usually too wide."}, "notes": ["Whether the gap is direct is judged in the zone of the magnetic cell, which is twice as large as the crystal's primitive cell and folds its bands.", "HSE06 can open a false gap in a magnetic chalcogenide, pnictide or intermetallic compound of V, Cr, Fe, Co or Ni that is really a metal, or make a real gap far too wide: in one of our tests three times the measured one.", "That is with the moments along c, and is only an estimate, since a magnet's band edges may be other states in the two methods.", "The remaining notes are on the crystal's structure and ground state.", "r²SCAN+rVV10 can choose the wrong magnetic order, or give one to a crystal that really has none."], "structure": {"cell": {"a": 7.976, "b": 11.46, "c": 11.642, "beta": 118.61}, "sites": [["Cr", "4e", 0.0027, 0.0001, 0.1739], ["Cr", "4e", 0.0181, 0.216, 0.506], ["Te", "4e", 0.2077, 0.6164, 0.2344], ["Te", "4e", 0.2119, 0.617, 0.9042], ["Te", "4e", 0.2169, 0.5938, 0.5701], ["Te", "4e", 0.2589, 0.174, 0.9323], ["Te", "4e", 0.2591, 0.1777, 0.2393], ["Te", "4e", 0.3037, 0.0524, 0.6004]], "relaxed_in": "r²SCAN+rVV10", "starting_structure": "a calculated one from the Materials Project"}, "values": {"band_gap_eV": 0.87, "gap_type": "indirect", "least_direct_gap_eV": 0.9, "band_gap_with_spin_orbit_eV": 0.85}, "measured": ["Measured on CrTe3 (P21/c): band gap 0.9 eV (monolayer, film, approximate, MBE-grown)."], "ground_state": {"method": "r²SCAN+rVV10", "program": "dft", "energy_above_hull_meV_per_atom": 2, "band_gap_eV": 0.46, "band_gap_with_spin_orbit_eV": 0.44, "magnetic_order": "antiferromagnetic"}, "notes_on_the_results": {"notes": ["The gap with spin–orbit coupling is HSE06's, less the 0.02 eV that the coupling takes from the gap in r²SCAN+rVV10 on this structure."]}, "run_times": {"this_property": ["HSE06 single point with band energies (64 atoms, 4 k-points, bands at 3 k-points, spin-polarised): 9.2 min on 32 vCPUs (Intel Xeon).", "PBEsol+U single point, 6 runs (64 atoms, 2 k-points, spin-polarised): 35 s to 1.8 min each on 4 vCPUs, summing to 5.2 min.", "PBEsol+U search for the lowest filling of the orbitals (64 atoms, 2 k-points, spin-polarised, light settings): 36 s on 16 vCPUs (Intel Xeon).", "The DFT code, check of an input that wasn't run, unfinished: 12 s on 32 vCPUs (AMD EPYC).", "Together these used 5.5 vCPU-hours."]}}